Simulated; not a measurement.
{"formula": "Hg3Tl6Se2S", "space_group": "C2/m", "property": "plasma frequency and Fermi velocity", "method": {"name": "r²SCAN+rVV10", "program": "The DFT code and BoltzTraP2 26.3.1", "known_error": "In our tests on 28 metals, its plasma frequencies missed the measured ones by 13% in the median and were mostly too high, most of all in the magnets Fe and FeSn, at 1.7 and 2.6 times the measured."}, "notes": ["BoltzTraP2 interpolated the bands from 511 irreducible k-points. The sums over the Fermi surface are at 300 K, without spin–orbit coupling. The plasma frequency is Drude's, unscreened. All electrons are taken to have one mean free path λ, which isn't calculated. Correlations that make electrons heavier are left out."], "caution": "Some of these results are doubtful; see the notes after them.", "structure": {"cell": {"a": 7.995, "b": 13.829, "c": 6.989, "beta": 112.36}, "sites": [["Hg", "2a", 0, 0, 0], ["Hg", "4g", 0, 0.3259, 0], ["Tl", "4i", 0.254, 0, 0.7316], ["Tl", "8j", 0.2357, 0.3383, 0.7229], ["Se", "4h", 0, 0.1648, 0.5], ["S", "2d", 0, 0.5, 0.5]], "relaxed_in": "r²SCAN+rVV10", "starting_structure": "a calculated one from the Alexandria database"}, "values": {"plasma_frequency_eV": 0.99, "rms_fermi_velocity_1e5_m_per_s": 4.85, "resistivity_times_mean_free_path_1e-16_ohm_m2": 260, "lowest_plasma_frequency_eV": 0.93, "highest_plasma_frequency_eV": 1.03, "resistivity_times_mean_free_path_along_best_axis_1e-16_ohm_m2": 255, "resistivity_times_mean_free_path_along_worst_axis_1e-16_ohm_m2": 269}, "ground_state": {"method": "r²SCAN+rVV10", "program": "dft", "energy_above_hull_meV_per_atom": 48, "magnetic_order": "none"}, "notes_on_the_results": {"notes": ["The plasma frequency is 1.03 eV at 5° from a, 1.02 along b and 0.93 at 5° from the normal to the ab plane, with a root mean square of 0.99. On their own k-mesh, these sums have 0.048 states per eV and atom at the Fermi level.", "The resistivity times λ is 255 × 10⁻¹⁶ Ω m² at 7° from a, 257 along b and 269 at 7° from the normal to the ab plane, with a harmonic mean of 260.", "In this method it has few carriers, whose number rests on a slight overlap of the bands, so these figures are only rough.", "The remaining notes are on the crystal's structure and ground state.", "The crystal's relaxation moved far from the starting structure."]}, "run_times": {"this_property": ["r²SCAN+rVV10 single point with band energies, 5 runs (12 atoms, 135 k-points): from 19 s (bands at 76 k-points) to 53 s (bands at 320 k-points) on 16 vCPUs, summing to 3.3 min.", "BoltzTraP2, band interpolation and Boltzmann transport, 3 runs (12 atoms, 3 bands): from 3 s (76 irreducible k-points) to 4 s (511 irreducible k-points) on 4 vCPUs (AMD EPYC), summing to 10 s.", "Together these used 53 vCPU-minutes."]}}